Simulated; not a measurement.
{"formula": "Ca3Ti5O12", "space_group": "C2/c", "property": "refractive index and optical absorption", "method": {"name": "r²SCAN+U by independent particles, moved to HSE06's gap, without excitons, local fields, phonons or spin–orbit coupling", "program": "dft", "known_error": "We have no test on magnets, and in our tests on 54 other crystals with direct gaps over 1.2 eV, it missed the refractive index measured below the gap by 3% on average."}, "notes": ["In a magnet one shift for all transitions is crude, and those within an ion's own shell, which colour many such crystals, are missing.", "HSE06 can hold up moments and open a false gap in a compound that is really a metal, as many with one d electron or a mixed valence are.", "The onsets share the error of HSE06's gap. In our tests on seven magnetic oxides of Ti or V, HSE06's gap was 0.9 to 2.2 eV wider than the measured one.", "The remaining notes are on the crystal's structure and ground state.", "The crystal's structure is within 0.1 Å of space group R-3c.", "r²SCAN+U can choose the wrong magnetic order, or give one to a crystal that really has none.", "A U can give moments to a compound with one d electron that really has none, as it does the metal SrVO₃, and VO₂, whose ions really pair.", "With a U, an order of the d orbitals can distort a crystal far more than it really does."], "caution": "The crystal's structure or ground state is in some doubt; see the notes after the results.", "values": {"refractive_index_at_long_wavelengths": 2.04, "electronic_permittivity": 4.17, "refractive_index_at_589_nm": 2.15, "refractive_index_at_589_nm_by_polarisation": {"at 55° from a": 2.13, "at 20° from c": 2.17, "along b": 2.17}, "birefringence_at_long_wavelengths": 0.029, "birefringence_at_589_nm": 0.042, "abbe_number": null, "onset_of_direct_absorption_at_1_per_μm_eV": 2.41, "onset_above_band_gap_eV": 0.05, "onset_of_direct_absorption_at_10_per_μm_eV": 5.76, "direct_absorption_at_589_nm_per_μm": 0, "efficiency_of_an_ideal_solar_cell_0.5_μm_thick_by_direct_absorption_percent": 14.1}, "structure": {"cell": {"a": 12.593, "b": 17.816, "c": 10.891, "beta": 125.3}, "sites": [["Ca", "4e", 0, 0.1244, 0.25], ["Ca", "4e", 0, 0.6251, 0.25], ["Ca", "8f", 0.0616, 0.1871, 0.6249], ["Ca", "8f", 0.1871, 0.437, 0.3758], ["Ti", "4a", 0, 0, 0], ["Ti", "4b", 0, 0.5, 0], ["Ti", "4c", 0.25, 0.25, 0], ["Ti", "4d", 0.25, 0.25, 0.5], ["Ti", "8f", 0.0621, 0.3118, 0.1254], ["Ti", "8f", 0.1888, 0.0624, 0.8743], ["Ti", "8f", 0.249, 0.1247, 0.2474], ["O", "8f", 0.0079, 0.4067, 0.1208], ["O", "8f", 0.0541, 0.2384, 0.4145], ["O", "8f", 0.08, 0.0992, 0.097], ["O", "8f", 0.086, 0.293, 0.9789], ["O", "8f", 0.1112, 0.0098, 0.4146], ["O", "8f", 0.1356, 0.4494, 0.7075], ["O", "8f", 0.1375, 0.1568, 0.8807], ["O", "8f", 0.1378, 0.4591, 0.9804], ["O", "8f", 0.1469, 0.0608, 0.6846], ["O", "8f", 0.1834, 0.2989, 0.8015], ["O", "8f", 0.2109, 0.3079, 0.3202], ["O", "8f", 0.233, 0.1473, 0.3976]], "relaxed_in": "r²SCAN+U (U = 1.4 eV on Ti)", "starting_structure": "a calculated one from the Alexandria database"}, "ground_state": {"method": "r²SCAN+U", "program": "dft", "energy_above_hull_meV_per_atom": 9, "magnetic_order": "antiferromagnetic", "kind_of_order_is_decided_in_this_method": false}, "notes_on_the_results": {"notes": ["Every transition is moved up by 0.88 eV, which makes the least direct gap 2.37 eV, as in HSE06. That is also its band gap, to within 0.02 eV.", "The transition across r²SCAN+U's least direct gap, at Γ, is forbidden or nearly so: its Kane energy 2|p|²/m is under 0.01 eV. No transition at that point up to 3.0 eV higher has a mean Kane energy of 1 eV.", "The polarisations' onsets lie close together: their spread, from where one reaches 1 per μm to where all do, is 0.02 eV.", "Up to 9 eV, the mean ε₂, smoothed by 0.1 eV, has peaks of 0.95 at 2.6 eV, 0.96 at 3.3 eV and 6.0 at 7.6 eV.", "The mean index rises by 0.1388 from 656 to 486 nm, for an Abbe number of 8.3, which doesn't count, since the crystal absorbs at or near those wavelengths.", "Sunlight (AM1.5G) offers 8.1 mA/cm² above the band gap of 2.36 eV, of which a film 500 nm thick on a mirror, with no reflection at its front, absorbs 7.4. With only the radiative loss of a perfect absorber with that gap, a film's efficiency would be 14.1%.", "The remaining notes are on the crystal's structure and ground state.", "The crystal's relaxation began in space group Ia-3d with 80 atoms in the primitive cell, and didn't keep that symmetry.", "The magnetic order is undecided, since the lowest states are too close to rank with confidence."]}, "run_times": {"this_property": ["HSE06 single point with band energies (80 atoms, 8 k-points, bands at 1 k-point, spin-polarised): 3.9 min on 32 vCPUs (AMD EPYC).", "r²SCAN+U single point with independent-particle optics (80 atoms, 48 k-points, 705 bands, k·p interpolation between the k-points, spin-polarised): 15 min on 16 vCPUs (AMD EPYC).", "r²SCAN+U single point with independent-particle optics (80 atoms, 48 k-points, 1 k-point for the optics, 259 empty bands, spin-polarised): 46 min on 16 vCPUs (Intel Xeon).", "Together these used 18 vCPU-hours."]}}